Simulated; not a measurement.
{"formula": "Mn3FeN4", "space_group": "I-42m", "property": "a calculation that gave no result", "of": {"calculation": "a search for hops corrected by DFT", "settings": {"ion": "N", "by": "vacancy", "directions": 1}}, "method": {"name": "a search for hops corrected by DFT, for the crystal as relaxed in r²SCAN", "program": "UPET 0.3.1, and the DFT code"}, "notes": ["The remaining notes are on the crystal's structure and ground state.", "r²SCAN can give a metal moments that are too large, or that the real one lacks, and can choose the wrong order.", "r²SCAN's large moments on Mn made several metals' volumes over 5% too large in our tests."], "structure": {"cell": {"a": 4.427, "c": 8.998}, "sites": [["Mn", "2a", 0, 0, 0], ["Mn", "4d", 0, 0.5, 0.25], ["Fe", "2b", 0, 0, 0.5], ["N", "8i", 0.252, 0.252, 0.377]], "relaxed_in": "r²SCAN", "starting_structure": "a calculated one from the Alexandria database"}, "ground_state": {"method": "r²SCAN", "program": "dft", "energy_above_hull_meV_per_atom": 69, "magnetic_order": "ferrimagnetic"}, "notes_on_the_results": {"notes": ["No barrier is given for N by vacancies, since DFT didn't settle the saddle in 10 steps from the learned potential's structure. The search ran in the learned potential PET-OMat, in a supercell of 64 atoms that repeats every 8.9 Å, with the crystal's lattice held. The vacancy is neutral, since the crystal is a metal. Energies are counted from the vacancy's lowest form, and the potential's values, with the same correction for the cell's size, are in brackets. Those values and all of the potential's other figures below come from structures that the potential relaxed and DFT didn't. The hops calculated in r²SCAN are one of 3.11 Å along ⟨110⟩, with its saddle at 1.51 eV (1.40); one of 3.16 Å along ⟨110⟩, at 1.95 eV (1.48). DFT's steps broke off before they had settled the saddle at 1.51 eV and the saddle at 1.95 eV, so each of those energies is only the last step's, and is no result. The potential's own energies, on structures that it relaxed and DFT didn't, give 1.48 eV. DFT has no energy for the saddle that limits the path, so none of its figures counts as a value. In the supercell the potential has 1.50 eV for the saddle that limits its own easiest path, and on the same structures, with no atom moved, a second potential, MACE-MPA-0, has 0.75 eV."]}, "run_times": {"this_calculation": ["The learned potential PET-OMat, relaxations and nudged elastic bands for a vacancy's hops, then single points of the smaller cell in MACE-MPA-0 (63 atoms, at least 8 paths, minima and saddles relaxed again with 319 atoms): 16 min on 16 vCPUs (AMD EPYC).", "The learned potential PET-OMat, finite-difference Hessian to precondition DFT's steps, 3 runs (63 atoms): 28 to 32 s each on 4 vCPUs (Intel Xeon), summing to 90 s.", "r²SCAN single point, 30 runs (63 atoms, 75 k-points, spin-polarised): 84 s to 5.8 min each on 16 vCPUs, summing to 79 min.", "Together these used 25 vCPU-hours."]}}